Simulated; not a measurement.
{"formula": "VCr2AlB4", "space_group": "Pmmm", "property": "magnetic moments under pressure", "method": {"name": "r²SCAN, from cells of slightly less and more volume with the shape and atoms relaxed, at 0 K", "program": "dft", "known_error": "In our tests of r²SCAN on three strongly magnetic metals, the net moment's fall with pressure was within 12% of the measured one in two of them, but three times too small in YFe₂, and in 29 crystals whose d ln m/d ln V was 1 or more, another meta-GGA found no magnetic order in half, and typically differed by a factor of two in the rest."}, "notes": ["The remaining notes are on the crystal's structure and ground state.", "r²SCAN can give a metal moments that are too large, or that the real one lacks, and can choose the wrong order."], "values": {"log_moment_slope_with_log_volume": 5.79, "hydrostatic_bulk_modulus_GPa": 206}, "structure": {"cell": {"a": 2.944, "b": 2.972, "c": 8.084}, "sites": [["V", "1a", 0, 0, 0], ["Cr", "2s", 0.5, 0, 0.301], ["Al", "1g", 0, 0.5, 0.5], ["B", "2r", 0, 0.5, 0.2213], ["B", "2t", 0.5, 0.5, 0.108]], "relaxed_in": "r²SCAN", "starting_structure": "a calculated one, made by putting other elements into a structure from the Materials Project or the Crystallography Open Database and relaxing it with the learned potential PET-OMat"}, "ground_state": {"method": "r²SCAN", "program": "dft", "energy_above_hull_meV_per_atom": 0, "magnetic_order": "antiferromagnetic"}, "notes_on_the_results": {"notes": ["With 2% less and more volume (steps of 0.02 in ln V), and the shape and atoms relaxed, in the same magnetic order, the pressure changes by +4.35 and −3.90 GPa, which is a bulk modulus of 206 GPa. Each 1% of volume changes a by 0.27%, b by 0.42% and c by 0.31%.", "The integral of the spin density's size, which is 0.43 μB per atom, changes by −11.69% when squeezed and by +11.47% when stretched, so d ln m/d ln V is 5.79."]}, "run_times": {"this_property": ["r²SCAN relaxation in a fixed cell, 6 runs (16 atoms, 600 k-points, spin-polarised): from 47 s (3 steps) to 87 s (5 steps) on 16 vCPUs (AMD EPYC), summing to 5.7 min."]}}